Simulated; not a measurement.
{"formula": "Y2Au3InAl4", "space_group": "P-4m2", "property": "electric field gradients and quadrupole couplings", "method": {"name": "r²SCAN", "program": "dft", "known_error": "These runs use's own PAW data, which differ from the ground state's."}, "notes": ["The gradients are for atoms at rest. Vzz is the tensor's principal value of largest size. A coupling is the size of eQVzz/h, for the isotope's tabulated quadrupole moment Q (Stone, IAEA, INDC(NDS)-0833, 2021). A site's number counts its element's sites in the structure's order.", "Spin–orbit coupling is left out, which can move the gradients at and beside Au and In. In our tests it moved some heavy elements' by next to nothing, and Bi's in Bi₂Se₃ by over half.", "At Y, In, Al1, Al2 and Al3, a coarser mesh of k-points may change the gradient by up to a quarter, or by 0.04 × 10²¹ V/m² where it is small."], "caution": "Some of these results are doubtful; see the notes after them.", "structure": {"cell": {"a": 4.27, "c": 10.965}, "sites": [["Y", "2g", 0, 0.5, 0.2573], ["Au", "1a", 0, 0, 0], ["Au", "2g", 0, 0.5, 0.6299], ["In", "1b", 0.5, 0.5, 0], ["Al", "1c", 0.5, 0.5, 0.5], ["Al", "1d", 0, 0, 0.5], ["Al", "2g", 0, 0.5, 0.8514]], "relaxed_in": "r²SCAN", "starting_structure": "a calculated one from the Alexandria database"}, "values": {"sites": {"Y": {"Vzz_1e21_V_per_m2": 5.16, "asymmetry": 0.09}, "Au1": {"Vzz_1e21_V_per_m2": -13.8, "asymmetry": 0.0, "Vzz_axis": "along c", "isotope": "197Au", "quadrupole_coupling_size_MHz": 183, "highest_NQR_line_MHz": 91.4}, "Au2": {"Vzz_1e21_V_per_m2": 4.92, "asymmetry": 0.12, "Vzz_axis": "along c (towards a neighbouring Al)", "isotope": "197Au", "quadrupole_coupling_size_MHz": 65.0, "highest_NQR_line_MHz": 32.6}, "In": {"Vzz_1e21_V_per_m2": -10.1, "asymmetry": 0.0, "isotope": "115In", "quadrupole_coupling_size_MHz": 189, "highest_NQR_line_MHz": 31.5}, "Al1": {"Vzz_1e21_V_per_m2": -0.39, "asymmetry": 0.0, "isotope": "27Al", "quadrupole_coupling_size_MHz": 1.37, "highest_NQR_line_MHz": 0.412}, "Al2": {"Vzz_1e21_V_per_m2": -0.36, "asymmetry": 0.0, "isotope": "27Al", "quadrupole_coupling_size_MHz": 1.26, "highest_NQR_line_MHz": 0.379}, "Al3": {"Vzz_1e21_V_per_m2": -0.82, "asymmetry": 0.18, "isotope": "27Al", "quadrupole_coupling_size_MHz": 2.9, "highest_NQR_line_MHz": 0.866}}}, "ground_state": {"method": "r²SCAN", "program": "dft", "energy_above_hull_meV_per_atom": 21, "magnetic_order": "none"}, "notes_on_the_results": {"notes": ["At Au2, a coarser mesh of k-points changes the gradient by 6%.", "By Löwdin's projections in the DFT code, Au1's d orbitals hold 9.58 electrons, and dxy + dx²−y² − (dxz + dyz)/2 − dz² is +0.02, with z along the axis of Vzz; Au2's d orbitals hold 9.53 electrons, and dxy + dx²−y² − (dxz + dyz)/2 − dz² is +0.02, with z along the axis of Vzz. These counts move charge from anions to cations, so they compare only between sites with like neighbours, and to about 0.03 electron. A positive imbalance makes Vzz more positive, but uneven p orbitals, which aren't counted, often outweigh it.", "The gradient at Au1 and Au2 is less sure than the known error says. Those of linear gold(I) were 11 to 38% too small, and those of square-planar gold(III) up to 1.9 mm/s off, most of all where the measured one is near zero."]}, "run_times": {"this_property": ["r²SCAN single point with electric field gradients (10 atoms, 1,960 k-points): 2.6 min on 4 vCPUs (Intel Xeon).", "r²SCAN single point with electric field gradients on a coarser k-mesh as a check (10 atoms, 968 k-points): 72 s on 4 vCPUs (Intel Xeon).", "r²SCAN single point (10 atoms, 432 k-points): 23 s on 4 vCPUs (AMD EPYC).", "Together these used 17 vCPU-minutes."]}}